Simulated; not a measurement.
{"formula": "Rb4La3CeSe8", "space_group": "R-3m", "property": "band gap", "method": {"name": "HSE06, without phonons or spin–orbit coupling", "program": "dft", "known_error": "We have no test on such magnets, and in our tests on 44 magnetic insulators of 3d metals HSE06 missed the measured gap by 0.7 eV on average."}, "notes": ["Whether the gap is direct is left open, since the calculated cell is nearly 4 copies of a smaller one, whose bands it folds together.", "The remaining notes are on the crystal's structure and ground state.", "r²SCAN leaves the 4f electron of trivalent Ce at the Fermi level, which can make an insulator a metal. A partly filled 4f shell has several states in r²SCAN, and a calculation can end in one that is up to 0.1 eV per atom above the lowest.", "r²SCAN+rVV10 can choose the wrong magnetic order, or give one to a crystal that really has none."], "caution": "The crystal's structure or ground state is in some doubt; see the notes after the results.", "values": {"band_gap_eV": 2.98, "gap_type": null, "least_direct_gap_eV": null}, "structure": {"cell": {"a": 8.858, "c": 23.635}, "sites": [["Rb", "3a", 0, 0, 0], ["Rb", "9e", 0.5, 0, 0], ["La", "9d", 0.5, 0, 0.5], ["Ce", "3b", 0, 0, 0.5], ["Se", "6c", 0, 0, 0.2351], ["Se", "18h", 0.1655, 0.8345, 0.5681]], "relaxed_in": "r²SCAN+rVV10", "starting_structure": "a calculated one from the Alexandria database"}, "ground_state": {"method": "r²SCAN+rVV10", "program": "dft", "energy_above_hull_meV_per_atom": 0, "band_gap_eV": 1.05, "magnetic_order": "ferromagnetic", "kind_of_order_is_decided_in_this_method": false}, "notes_on_the_results": {"notes": ["The remaining notes are on the crystal's structure and ground state.", "The magnetic order is undecided, since the lowest states are too close to rank with confidence. The spins lie 8.9 Å or more apart and hardly couple, so they would be paramagnetic at all but the lowest temperatures."]}, "run_times": {"this_property": ["HSE06 single point with band energies (16 atoms, 16 k-points, bands at 2 k-points, spin-polarised): 3.6 min on 16 vCPUs (AMD EPYC)."]}}